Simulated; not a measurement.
{"fragment": "HiPr-amd", "formula": "C8H18N2", "abbreviations": {"HiPr-amd": "N,N'-diisopropylacetamidine, C8H18N2"}, "face": "NiAl(100)", "about": "Part of a network of reactions for the thermal atomic layer deposition of NiAl on itself. The slab was cut from the crystal at rev-vdW-DF2's lattice (a = 2.881 Å), and is 8.6 Å thick, with its lowest 57% of atoms held and Al outermost. In rev-vdW-DF2 its surface energy is 26% above that of the lowest face that was tried, (110), at chemical potentials midway between those of the film's equilibria with its two neighbouring solids. In rev-vdW-DF2's tests of this slab with Cl, CO and an adatom, a finer k-mesh than the energies' moved an energy of adsorption by up to 0.02 eV (1.4%), a wider cell (where the site was the same) by 0.007 eV (0.4%), and more held layers by 0.03 eV (1.9%), where the percentages are of those energies' mean size.", "method": "Plane-wave PAW DFT. rev-vdW-DF2 made the structures and vibrations, from starts that learned potentials proposed, and r²SCAN+rVV10, optB88-vdW and RPBE are single points on those structures. optB88-vdW is close kin to rev-vdW-DF2, so their agreement shows little, and RPBE has no dispersion, so it binds large fragments too weakly. A star marks what is adsorbed. Each fragment is alone in its cell on a clean face, where a film that grows is crowded and rough. Energies are electronic, with no zero-point energy unless they say so. The slab is Al72Ni54, with its lowest 72 atoms held, in a cell of 1.49 nm² by 27.5 Å, with a dipole correction. Its k-mesh is 2×2 shifted for structures and 3×3 shifted for energies, which are extrapolated from a Gaussian smearing of 0.2 eV. Each energy had a search for lower electronic states. rev-vdW-DF2's also tested for a magnet, and the other methods have spin only where it found one. Free molecules and solids were relaxed in rev-vdW-DF2 too, in cells and meshes of their own, and each method has one cutoff for them and the slab. Atoms count as bonded within 1.22 times the sum of their covalent radii plus 0.1 Å, and hollows of different stacking aren't told apart. Wavenumbers are with the slab held still, so by the reduced mass the stretch of a bond to one of its atoms is too low, by up to about half where that atom is much the lighter.", "search": "The learned potential PET-MAD relaxed 112 starts, which were made by docking it at random sites. It then tried 96 changes to the lowest. Another learned potential relaxed 144 more starts. DFT relaxed 4 of the proposed structures.", "known_errors": ["Against 9 binding energies of H, O and small molecules on Ru, Rh and Ir, derived from measurements, the mean absolute error was 0.33 eV (29% of the mean size) in rev-vdW-DF2, 0.49 (43%) in r²SCAN+rVV10, 0.33 (29%) in optB88-vdW and 0.29 (25%) in RPBE. In rev-vdW-DF2, all of them were too strong. RPBE's error is mostly that of NH₃ and two alkanes, which it binds too weakly or not at all. In rev-vdW-DF2, 7 differences between them of over 0.2 eV (0.61 on average) were 25% off, and 100% had the right sign. So rev-vdW-DF2 missed our pass mark (0.2 eV and 25%, with differences under 50% off and 85% right in sign). Trends between faces are barely tested. No measured case had a halogen, a precursor or a large ligand, or was on Mo or a compound.", "A random 75 early fragments were searched again, about three times as hard and from another seed. In rev-vdW-DF2 that found a state over 0.1 eV lower (3% of a mean formation energy) in 6 of them, by at most 0.8 eV. The larger ones among them had had about 50 to 65 starts on PET-MAD, where later ones have 112."], "adsorption_energy_eV": {"reaction": "HiPr-amd(g) → HiPr-amd*", "rev-vdW-DF2": -2.76, "r²SCAN+rVV10": -3.03, "optB88-vdW": -2.9, "RPBE": -0.77, "range": "2.26 eV, 96% of their mean size (0.27 eV without RPBE)", "signs": "agree"}, "formation_energy_eV": {"reaction": "8 CH4(g) + 2 NH3(g) → HiPr-amd* + 10 H2(g)", "rev-vdW-DF2": 3.93, "r²SCAN+rVV10": 4.58, "optB88-vdW": 3.73, "RPBE": 7.48, "range": "3.75 eV, 76% of their mean size (0.85 eV without RPBE)", "signs": "agree"}, "desorption": {"about": "Whole, by detailed balance with an ideal gas, assuming that every collision sticks with no barrier, on 15 sites a nm². It may react sooner. The adsorbate's atoms vibrate harmonically on a rigid slab, with imaginary modes and those under 50 cm⁻¹ raised to that, which understates the entropy of what is loosely bound.", "°C": [200, 300, 400], "rev-vdW-DF2_zero_point_change_on_adsorbing_eV": 0.03, "free_energy_of_adsorption_at_10_Pa_eV": {"rev-vdW-DF2": [-1.11, -0.77, -0.43], "r²SCAN+rVV10": [-1.37, -1.03, -0.69], "optB88-vdW": [-1.25, -0.91, -0.57]}, "log10_rate_constant_per_s": {"rev-vdW-DF2": [-8.0, -2.9, 0.6], "r²SCAN+rVV10": [-10.8, -5.3, -1.4], "optB88-vdW": [-9.5, -4.2, -0.5], "range": [2.8, 2.4, 2.0]}, "unbound_at_this_structure_or_too_weakly_bound_for_a_rate_in": ["RPBE"]}, "in_rev-vdW-DF2": {"bonded": "C to 1 Al; N to 2 Al; N to 1 Al", "bonds_to_the_slab_Å": {"C5–Al(s)": [2.15], "N6–Al(s)": [1.99, 2.14], "N17–Al(s)": [2.06]}, "own_bonds_Å": {"C1–C5": 1.52, "C5–N6": 1.51, "N6–C7": 1.51, "C7–C9": 1.53, "C7–C13": 1.53, "C5–N17": 1.56, "N17–C19": 1.51, "C19–C21": 1.53, "C19–C25": 1.52}, "bader_charge_e": -1.74, "bader_charges_e": {"C1": 0.02, "C5": -0.05, "N6": -1.44, "C7": 0.29, "C9": 0.01, "C13": 0.01, "N17": -1.14, "C19": 0.3, "C21": 0.01, "C25": 0.01}, "work_function_eV": {"clean": 4.24, "with_it": 3.29}, "largest_move_of_a_slab_atom_Å": 0.2, "wavenumbers_cm-1": "59 72 93 107 117 134 163 185 199 204 233 239 260 272 283 308 323 359 382 401 401 443 503 526 596 658 726 762 819 830 897 899 917 920 930 937 993 1043 1053 1068 1101 1108 1121 1144 1150 1164 1292 1304 1321 1344 1346 1355 1361 1367 1370 1389 1410 1421 1423 1431 1435 1439 1444 1447 1454 1461 2815 2884 2909 2921 2924 2924 2942 2975 2980 2984 2986 2991 3004 3006 3010 3013 3027 3271", "poses_and_their_eV_above_it_on_the_structures_mesh": [["C to 1 Al; N to 2 Al; N to 1 Al", 0.0], ["C to 1 Al; N to 1 Al (×2)", 0.16]], "structure_Å": "C1 0.00 0.00 2.97; H2 0.53 0.02 3.94; H3 -0.33 1.03 2.75; H4 -0.91 -0.60 3.10; C5 0.82 -0.49 1.79; N6 2.02 0.37 1.49; C7 2.82 0.97 2.62; H8 3.69 1.41 2.08; C9 3.41 -0.04 3.59; H10 4.00 -0.81 3.07; H11 4.09 0.47 4.29; H12 2.64 -0.54 4.21; C13 2.17 2.16 3.34; H14 1.62 2.81 2.63; H15 1.49 1.87 4.14; H16 2.97 2.78 3.78; N17 1.39 -1.94 1.98; H18 2.39 -1.79 2.15; C19 0.95 -2.74 3.19; H20 0.94 -2.03 4.03; C21 2.01 -3.80 3.48; H22 1.75 -4.33 4.41; H23 2.06 -4.54 2.67; H24 3.01 -3.36 3.61; C25 -0.43 -3.36 3.08; H26 -0.42 -4.24 2.41; H27 -0.74 -3.72 4.07; H28 -1.20 -2.67 2.71; Al(s) -0.44 -0.51 0.04; Al(s) 1.51 1.53 -0.04; Al(s) 3.34 -0.40 -0.02; Al(s) 1.42 -2.58 0.02"}, "run_times": ["a search for a fragment's poses with the learned potential PET-MAD (154 atoms): 1,462 s on 16 vCPUs (AMD EPYC).", "relaxations with a learned potential, and not DFT (154 atoms): 45 s on one shared H100.", "rev-vdW-DF2 relaxation of a slab, 5 runs (126 to 154 atoms): 69 to 685 s each on 16 vCPUs (AMD EPYC, Intel Xeon).", "rev-vdW-DF2 single point on a slab, with a search for lower electronic states, 3 runs (126 to 154 atoms): 41 to 915 s each on 16 vCPUs (AMD EPYC, Intel Xeon).", "r²SCAN+rVV10 single point on a slab, with a search for lower electronic states, 2 runs (126 to 154 atoms): 304 to 311 s each on 16 vCPUs (AMD EPYC, Intel Xeon).", "optB88-vdW single point on a slab, with a search for lower electronic states, 2 runs (126 to 154 atoms): 141 to 259 s each on 16 vCPUs (Intel Xeon).", "RPBE single point on a slab, with a search for lower electronic states, 2 runs (126 to 154 atoms): 97 to 196 s each on 16 vCPUs (Intel Xeon).", "rev-vdW-DF2 force constants of an adsorbate by finite differences in the DFT code, 5 runs (154 atoms): 1,388 to 1,896 s each on 16 vCPUs (AMD EPYC, Intel Xeon)."]}